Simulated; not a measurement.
{"formula": "C8H8ClNO2", "space_group": "P2_1", "property": "electric field gradients and quadrupole couplings", "method": {"name": "r²SCAN+rVV10", "program": "dft", "known_error": "In our tests on 74 crystals, 83 quadrupole couplings of various elements lay typically 10% from the measured ones, and within 25% four times in five, though small ones can be far off."}, "notes": ["The gradients are for atoms at rest. Vzz is the tensor's principal value of largest size. A coupling is the size of eQVzz/h, for the isotope's tabulated quadrupole moment Q (Stone, IAEA, INDC(NDS)-0833, 2021). A site's number counts its element's sites in the structure's order.", "Our tests had no ²H, and no ¹⁴N in a molecule. Where water or a CH₃, NH₃ or NH₄ group turns, a measured coupling is an average, and can be far smaller.", "The remaining notes are on the crystal's structure and ground state.", "In a crystal of molecules, the gap in r²SCAN+rVV10 was typically 35 to 45% narrower than by G₀W₀ in our tests."], "caution": "Some of these results are doubtful; see the notes after them.", "structure": {"cell": {"a": 3.75, "b": 9.001, "c": 11.632, "beta": 96.7}, "sites": [["C", "2a", 0.006, 0, 0.2068], ["C", "2a", 0.0466, 0.9204, 0.3105], ["C", "2a", 0.1046, 0.9363, 0.1078], ["C", "2a", 0.1748, 0.7772, 0.3135], ["C", "2a", 0.2483, 0.7917, 0.1078], ["C", "2a", 0.2761, 0.7103, 0.2131], ["C", "2a", 0.4131, 0.5582, 0.2184], ["C", "2a", 0.4842, 0.8413, 0.6696], ["H", "2a", 0.0658, 0.997, 0.027], ["H", "2a", 0.1061, 0.611, 0.7964], ["H", "2a", 0.2014, 0.7151, 0.3936], ["H", "2a", 0.1946, 0.8404, 0.6711], ["H", "2a", 0.383, 0.8105, 0.945], ["H", "2a", 0.3868, 0.2722, 0.2605], ["H", "2a", 0.4908, 0.6424, 0.0128], ["H", "2a", 0.4487, 0.3022, 0.4136], ["O", "2a", 0.3827, 0.4908, 0.3195], ["O", "2a", 0.4567, -0.0054, 0.8603], ["N", "2a", 0.3398, 0.7354, 0.0067], ["Cl", "2a", 0.0705, 0.5027, 0.5639]], "relaxed_in": "r²SCAN+rVV10", "starting_structure": "a measured one from the Crystallography Open Database"}, "values": {"sites": {"C1": {"Vzz_1e21_V_per_m2": 2.95, "asymmetry": 0.24}, "C2": {"Vzz_1e21_V_per_m2": 3.39, "asymmetry": 0.8}, "C3": {"Vzz_1e21_V_per_m2": 1.98, "asymmetry": 0.3}, "C4": {"Vzz_1e21_V_per_m2": 2.74, "asymmetry": 0.12}, "C5": {"Vzz_1e21_V_per_m2": 2.91, "asymmetry": 0.84}, "C6": {"Vzz_1e21_V_per_m2": -0.81, "asymmetry": 0.4}, "C7": {"Vzz_1e21_V_per_m2": -3.34, "asymmetry": 0.85}, "C8": {"Vzz_1e21_V_per_m2": 4.88, "asymmetry": 0.07}, "H1": {"Vzz_1e21_V_per_m2": 2.85, "asymmetry": 0.07, "isotope": "2H", "quadrupole_coupling_size_MHz": 0.197, "highest_NQR_line_MHz": 0.151}, "H2": {"Vzz_1e21_V_per_m2": 2.91, "asymmetry": 0.05, "isotope": "2H", "quadrupole_coupling_size_MHz": 0.201, "highest_NQR_line_MHz": 0.153}, "H3": {"Vzz_1e21_V_per_m2": 2.9, "asymmetry": 0.06, "isotope": "2H", "quadrupole_coupling_size_MHz": 0.201, "highest_NQR_line_MHz": 0.153}, "H4": {"Vzz_1e21_V_per_m2": 2.79, "asymmetry": 0.08, "isotope": "2H", "quadrupole_coupling_size_MHz": 0.193, "highest_NQR_line_MHz": 0.149}, "H5": {"Vzz_1e21_V_per_m2": 3.4, "asymmetry": 0.18, "isotope": "2H", "quadrupole_coupling_size_MHz": 0.235, "highest_NQR_line_MHz": 0.187}, "H6": {"Vzz_1e21_V_per_m2": 2.74, "asymmetry": 0.09, "isotope": "2H", "quadrupole_coupling_size_MHz": 0.189, "highest_NQR_line_MHz": 0.146}, "H7": {"Vzz_1e21_V_per_m2": 3.59, "asymmetry": 0.15, "isotope": "2H", "quadrupole_coupling_size_MHz": 0.248, "highest_NQR_line_MHz": 0.196}, "H8": {"Vzz_1e21_V_per_m2": 2.78, "asymmetry": 0.08, "isotope": "2H", "quadrupole_coupling_size_MHz": 0.192, "highest_NQR_line_MHz": 0.148}, "O1": {"Vzz_1e21_V_per_m2": 16.0, "asymmetry": 0.38, "isotope": "17O", "quadrupole_coupling_size_MHz": 9.89, "highest_NQR_line_MHz": 2.89}, "O2": {"Vzz_1e21_V_per_m2": -14.1, "asymmetry": 0.24, "isotope": "17O", "quadrupole_coupling_size_MHz": 8.74, "highest_NQR_line_MHz": 2.59}, "N": {"Vzz_1e21_V_per_m2": -7.72, "asymmetry": 0.36, "isotope": "14N", "quadrupole_coupling_size_MHz": 3.82, "highest_NQR_line_MHz": 3.2}, "Cl": {"Vzz_1e21_V_per_m2": 35.0, "asymmetry": 0.05, "Vzz_axis": "towards a neighbouring C", "isotope": "35Cl", "quadrupole_coupling_size_MHz": 69.2, "highest_NQR_line_MHz": 34.6}}}, "ground_state": {"method": "r²SCAN+rVV10", "program": "dft", "energy_above_hull_meV_per_atom": 255, "magnetic_order": "none"}, "notes_on_the_results": {"notes": ["Among the atoms of Cl, Vzz lies along 2 different directions.", "By Löwdin's projections, Cl's p orbital along the axis of Vzz holds 1.28 electrons, and the two across it 1.94 each on average. These counts move charge from anions to cations, so they compare only between sites with like neighbours, and to about 0.03 electron. In our tests such counts followed large changes of a gradient, but not always those of about 10%.", "Where the asymmetry is near 1, Vzz's sign and axis say little.", "The remaining notes are on the crystal's structure and ground state.", "Its volume ends 9% smaller than in the measured structure from which it began. The calculation leaves out thermal and zero-point expansion."]}, "run_times": {"this_property": ["r²SCAN+rVV10 single point with electric field gradients (40 atoms, 120 k-points): 18 s on 16 vCPUs (AMD EPYC).", "r²SCAN+rVV10 single point (40 atoms, 120 k-points): 29 s on 16 vCPUs (AMD EPYC).", "Together these used 13 vCPU-minutes."]}}